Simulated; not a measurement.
{"formula": "Cu2ZnSnS4", "space_group": "I-4", "property": "vacancy", "of": {"defect": "Sn vacancy", "ends_as": "Cu on Sn's site beside a vacancy of Cu", "charge": 0}, "method": {"name": "r²SCAN supercell, relaxed in a fixed cell", "program": "dft", "known_error": "In 25 pure metals the vacancy's energy was 0.3 eV from the measured one on average and up to 1.1 eV off, and five vacancies other than O's in compounds with a gap were 0.2 to 1.1 eV too low; no alloy or metallic compound was checked, and of magnetic compounds only two oxides, whose O vacancies were 0.3 and 0.9 eV too high."}, "notes": ["It is in a supercell of 64 atoms that repeats every 10.8 Å.", "In the compound the chemical potential of Sn is at most its element's, and wherever it is lower, the vacancy costs less by as much.", "This functional tends to spread holes that may really be localised, with a distortion and a deep level, and no starting structure was made to localise a single one.", "Only the neutral defect was calculated, though in a crystal with a gap a charged one may cost less.", "The values leave out spin–orbit coupling.", "The remaining notes are on the crystal's structure and ground state.", "r²SCAN puts Cu's and Ag's filled d levels too high, so such a compound's gap is typically 0.6 to 1.1 eV too narrow, and can close."], "caution": "Some of these results are doubtful; see the notes after them.", "values": {"formation_energy_with_its_atom_put_in_its_element_eV": 2.34, "the_same_with_no_atom_moved_eV": 4.14, "element_as": "grey Sn (space group Fd-3m)", "change_of_net_moment_muB": 0.0}, "structure": {"cell": {"a": 5.414, "c": 10.823}, "sites": [["Cu", "2a", 0, 0, 0], ["Cu", "2c", 0, 0.5, 0.25], ["Zn", "2b", 0, 0, 0.5], ["Sn", "2d", 0, 0.5, 0.75], ["S", "8g", 0.2422, 0.2642, 0.3791]], "relaxed_in": "r²SCAN", "starting_structure": "a measured one from the Crystallography Open Database"}, "ground_state": {"method": "r²SCAN", "program": "dft", "energy_above_hull_meV_per_atom": 2, "magnetic_order": "none"}, "notes_on_the_results": {"notes": ["Relaxing moves the nearest atoms: 4 S by 0.16 Å inwards on average. One Cu atom moves into the empty site and leaves its own, so the defect is an antisite beside a vacancy of Cu. The distances that shorten by 0.4 Å or more, to under 3.6 Å, are 1 Cu–S from 5.99 to 2.28 Å and 2 Cu–S from 4.54 to 2.30 Å.", "The crystal's gap in r²SCAN is 0.48 eV, and the vacancy leaves 4.0 holes in the valence band or near it. Electrons or holes crowd the band of so small a cell, and an estimate of that, 0.15 eV, has been taken off the energy. Even so, the vacancy's energy can lie 0.5 eV from a lone one's.", "A learned potential (PET-OMat) gave DFT its first guess. It also pushed the atoms around this vacancy to look for other minima, and the lowest that it reached in that way led DFT to a higher form. Four further starting structures for DFT had a new bond or two between the vacancy's anions. Those gave no clearly lower form. The potential also relaxed nearby atoms of other elements into the empty site. Only its lowest result was a further starting structure for DFT, with one Cu moved in from 3.8 Å away. That led to the lowest form. No run began with a new bond between the anions around the site that the Cu left, which might lower the form with the moved Cu. A form with the site still empty could persist behind a barrier, which wasn't calculated. Such a search can miss a still lower form. Also relaxed: the same site from its first guess, 1.23 eV higher (its largest move is Zn's 0.18 Å); the same site from a pushed guess, 1.69 eV higher (its largest move is S's 0.91 Å and its shortest new contact is S–S at 2.18 Å); the same site from a starting structure with bonded anions, 2.08 eV higher (its largest move is S's 0.94 Å and its shortest new contact is S–S at 2.20 Å); the same site from a starting structure with bonded anions, 2.23 eV higher; the same site from a starting structure with bonded anions, 3.13 eV higher. Part of that comparison is only on the relaxation's coarser k-points."]}, "run_times": {"this_property": ["The learned potential PET-OMat, relaxations of a supercell with a vacancy (63 atoms, 1 defect position): 25 s on 16 vCPUs (Intel Xeon).", "r²SCAN relaxation in a fixed cell, 13 runs (16 k-points): from 39 s (63 atoms, 5 steps) to 3.2 min (63 atoms, spin-polarised, 6 steps) on 16 vCPUs, summing to 21 min.", "r²SCAN single point, 22 runs (63 atoms): from 24 s (16 k-points) to 13 min (16 k-points, spin-polarised) on 16 vCPUs, summing to 45 min.", "r²SCAN single point, 4 runs: from 10 s (8 atoms, 128 k-points) to 14 min (63 atoms, 32 k-points) on 4 vCPUs (Intel Xeon), summing to 32 min.", "Together these used 20 vCPU-hours.", "Its runs, timed or not, include those on the perfect crystal, but not any shared ones behind its element's energy.", "Besides those, the learned potential PET-OMat, relaxations with an atom of another element moved into the empty site: 3 min on 16 vCPUs (Intel Xeon), for 64 vacancies at once."]}}